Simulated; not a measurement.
{"formula": "La3IrPd", "space_group": "P-1", "property": "relaxed structure and formation energy", "method": {"name": "r²SCAN", "program": "our DFT code", "known_error": "On alloys and other crystals with few anions or none in our tests, it missed measured formation enthalpies by 0.05 eV per atom and volumes by 1.5% on average. Its competing phases and elements may have used any of our builds. Put on one zero, their energies agreed within 0.13 meV per atom in nine of ten, but about one magnetic run in fifty ended in another state."}, "notes": ["The values with spin–orbit coupling rest on a further run, with no atom moved. All the others leave it out. In our tests on six compounds, our DFT code and VASP differed by 0.01 eV per atom on average in the coupling's effect on the formation energy.", "The hull is built from a list of measured and predicted phases of these elements, in the same method. Most of those were relaxed by a learned potential and then loosely by DFT, which in a few left the potential's cell as it was.", "In our tests the cohesive energies of 22 transition metals missed by 0.4 eV per atom on average, and a compound carries its elements' errors in proportion.", "The states at the Fermi level are averaged over about 0.1 eV.", "A label such as La1 counts that element's sites, in the structure's order.", "The formation energy is relative to double hcp La, fcc Ir and fcc Pd (ferromagnetic in r²SCAN, unlike the real metal; the moments lower that metal by about 10 meV per Pd atom).", "Our list of phases has no other structure of this formula, so none was compared."], "structure": {"cell": {"a": 6.149, "b": 6.884, "c": 7.835, "alpha": 78.08, "beta": 88.57, "gamma": 65.04}, "sites": [["La", "2i", 0.0803, 0.1626, 0.1434], ["La", "2i", 0.2643, 0.17, 0.6547], ["La", "2i", 0.4438, 0.5025, 0.2334], ["Ir", "2i", 0.4027, 0.8499, 0.9579], ["Pd", "2i", 0.2238, 0.8254, 0.4733]], "relaxed_in": "r²SCAN", "before_relaxation": {"source": "a calculated one from the Alexandria database", "space_group": "P-1", "cell": {"a": 6.21, "b": 6.766, "c": 7.79, "alpha": 78.67, "beta": 88.77, "gamma": 65.12}, "sites": [["La", "2i", 0.0651, 0.1639, 0.1509], ["La", "2i", 0.2705, 0.1843, 0.6547], ["La", "2i", 0.4186, 0.5006, 0.2308], ["Ir", "2i", 0.3999, 0.856, 0.9619], ["Pd", "2i", 0.2069, 0.8045, 0.4865]]}}, "values": {"formation_energy_eV_per_atom": -0.693, "energy_above_hull_meV_per_atom": 56, "cohesive_energy_eV_per_atom": 5.3, "band_gap_eV": 0.0, "states_at_fermi_level_per_eV_per_atom": 0.9, "unenhanced_sommerfeld_coefficient_mJ_per_K2_per_mol_of_atoms": 2.11, "density_g_per_cm3": 8.1, "volume_Å3_per_atom": 29.35, "magnetic_order": "none", "formation_energy_with_spin_orbit_eV_per_atom": -0.68, "band_gap_with_spin_orbit_eV": 0.0, "states_at_fermi_level_with_spin_orbit_per_eV_per_atom": 0.88, "dimensions_of_bonding": 3, "is_polar": false, "nearest_neighbours_Å": {"La–Ir": 2.75, "Pd–Pd": 2.88}, "neighbours": {"La1": "3 Ir (1 at 2.87, 1 at 3.13 and 1 at 3.23 Å), 2 Pd at 2.96 and 3.49 Å and 8 La at 3.76 to 4.04 Å", "La2": "1 Ir at 2.75 Å, 3 Pd (1 at 3.10, 1 at 3.17 and 1 at 3.29 Å) and 9 La at 3.66 to 4.21 Å [1 more Ir at 3.65 Å]", "La3": "2 Ir at 2.80 and 2.92 Å, 2 Pd at 2.96 and 3.06 Å and 10 La at 3.66 to 4.24 Å", "Ir": "6 La at 2.75 to 3.23 Å and 1 Ir at 2.97 Å", "Pd": "1 Pd at 2.88 Å and 7 La at 2.96 to 3.49 Å"}, "lowest_mixture_of_other_formulas": [{"formula": "La2Ir", "space_group": "Pnma", "share_of_atoms": 0.6, "formation_energy_eV_per_atom": -0.685, "structure_is_from": "Alexandria"}, {"formula": "LaPd", "space_group": "Cmcm", "share_of_atoms": 0.4, "formation_energy_eV_per_atom": -0.844, "structure_is_from": "the Materials Project"}], "energy_above_that_mixture_meV_per_atom": 56}, "notes_on_the_results": {"notes": ["DFT reaches this structure both by itself and after a learned potential has taken the relaxation's first steps. No distortion of lower symmetry was looked for, except any that an order of spins or orbitals brings, so the crystal may be unstable against one.", "No lower state came from starting with parallel or opposed spins."]}, "run_times": {"relaxation_and_ground_state": ["The learned potential PET-MAD, first guess at the structure, which DFT may not use (10 atoms): 13 s on 4 vCPUs (Intel Xeon).", "Our DFT code, r²SCAN single point, 2 runs (10 atoms, spin-polarised): 1.8 min (40 k-points) and 2.2 min (48 k-points) on 4 vCPUs (Intel Xeon).", "Our DFT code, r²SCAN single point, 20 runs (10 atoms): from 8 s (120 k-points, light settings) to 76 s (120 k-points, spin-polarised, light settings) on 16 vCPUs, summing to 13 min.", "Our DFT code, r²SCAN relaxation, 2 runs (10 atoms): 22 s (60 k-points, 6 steps) and 49 s (144 k-points, 8 steps) on 16 vCPUs (Intel Xeon).", "Our DFT code, r²SCAN single point with band energies (10 atoms, 168 k-points, bands at 480 k-points): 32 s on 16 vCPUs (Intel Xeon).", "Our DFT code, r²SCAN single point with density of states (10 atoms, 64 k-points, 512-point k-mesh for the density of states): 27 s on 16 vCPUs (Intel Xeon).", "Our DFT code, r²SCAN+SOC single point with density of states (10 atoms, 64 k-points, 512-point k-mesh for the density of states): 2.6 min on 16 vCPUs (Intel Xeon).", "Together these used 5.1 vCPU-hours."]}}